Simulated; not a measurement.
{"formula": "Mg2NiRh5B2", "space_group": "P4/mbm", "property": "surface energy and work function", "of": {"face": "(2 1 0)", "terminations": ["Mg, with Mg at 0.61 Å and NiRh3 at 0.73 Å beneath it as cut", "Rh2B2, with Rh at 0.25 Å beneath it as cut"]}, "method": {"name": "r²SCAN on a slab", "program": "dft", "known_error": "In our r²SCAN tests on four faces of Fe and Ni, work functions were 0.25 to 1.0 eV too low, and Fe's mean surface energy matched measurement; other magnets' are untested."}, "notes": ["The slab was started in the crystal's magnetic order, and no other was tried at the face.", "The surface stress is rough: in our test on one face of a metal, it went from 0.8 to 1.9 N/m with the mesh and the thickness.", "The moments are sizes, for each element's outermost atoms, however deep those lie. Each is within a sphere whose radius is about 0.4 of its atom's shortest bond, so a change in that bond at the face changes the value by that alone.", "The cut breaks 23.3 Mg–Rh (2.73 to 2.89 Å), 13.3 Rh–Rh (2.73 to 2.96 Å), 10.0 Mg–B (2.58 to 2.85 Å), 10.0 Ni–Rh (2.54 Å) and 6.7 Rh–B (2.13 to 2.21 Å) bonds per nm², for the two new faces together.", "The slab's two sides differ, so its energy and stress are their means, and any pair of numbers is in the order of the terminations.", "The slab is bare and stoichiometric. A learned potential (PET-OMat) chose its cut and starting positions, from which r²SCAN relaxed it, with its middle held. A reconstruction may have been missed, and no other thickness was tried.", "The remaining notes are on the crystal's structure and ground state.", "r²SCAN can give a metal moments that are too large, or that the real one lacks, and can choose the wrong order."], "values": {"mean_surface_energy_J_per_m2": 2.08, "work_function_eV": [4.11, 4.94], "mean_tensile_surface_stress_averaged_over_directions_N_per_m": 1.4, "outer_atoms_move_out_from_slab_middle_A": [{"Mg": -0.35}, {"B": {"least": -0.42, "greatest": -0.27}, "Rh": -0.16}], "moment_within_spheres_of_topmost_atoms_μB": [{"Ni": 1.26}, {"Ni": 1.16}], "their_moment_within_spheres_in_the_crystal_μB": [{"Ni": 1.01}, {"Ni": 1.01}]}, "structure": {"cell": {"a": 9.284, "c": 2.889}, "sites": [["Mg", "4g", 0.1763, 0.6763, 0], ["Ni", "2a", 0, 0, 0], ["Rh", "2c", 0, 0.5, 0.5], ["Rh", "8j", 0.0708, 0.2142, 0.5], ["B", "4g", 0.3728, 0.8728, 0]], "relaxed_in": "r²SCAN", "starting_structure": "a calculated one from the Materials Cloud three-dimensional crystals database, as copied in the data set Massive Atomic Diversity", "slab": {"atoms": 60, "thickness_A": 12.5, "surface_cell": {"a": 2.89, "b": 20.76, "gamma": 90.0}}}, "ground_state": {"method": "r²SCAN", "program": "dft", "energy_above_hull_meV_per_atom": 0, "magnetic_order": "ferromagnetic"}, "notes_on_the_results": {"notes": ["Another cut of this face gives 2.08 J/m², as the mean of its two sides."]}, "run_times": {"this_property": ["The learned potential PET-OMat, first guess at the structure, which DFT may not use (20 atoms): 9 s on 4 vCPUs (Intel Xeon).", "The learned potential PET-OMat, screening and relaxations of candidate slabs, 4 runs: from 41 s (at most 96 atoms, 1 face) to 2.5 min (at most 96 atoms, 7 faces) on 16 vCPUs (AMD EPYC), summing to 5.5 min.", "r²SCAN relaxation in a fixed cell, 5 runs (spin-polarised, cell with vacuum, 5 steps): from 1.9 min (40 atoms, 39 k-points) to 8.6 min (60 atoms, 26 k-points) on 16 vCPUs (AMD EPYC), summing to 23 min.", "r²SCAN single point, 8 runs (spin-polarised): from 52 s (20 atoms, 950 k-points) to 7.5 min (60 atoms, 57 k-points, cell with vacuum) on 16 vCPUs (AMD EPYC), summing to 30 min.", "Together these used 16 vCPU-hours.", "These runs were for 5 cuts of its faces together."]}}